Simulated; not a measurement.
{"formula": "MgNi6Sb", "space_group": "Pmm2", "property": "Bader charges", "method": {"name": "r²SCAN, with Bader's analysis of the density", "program": "our DFT code", "known_error": "In our tests on over 100 crystals, our DFT code's and VASP's mean charges of an element differed by 0.01 e in the median, and by about 0.3 e at most, in perchlorates, where our DFT code's match a calculation with all the electrons."}, "notes": ["A Bader charge is not an oxidation state: in a salt it's usually smaller, and in an alloy it also counts how the atoms share the space.", "Our own script averages the atoms' charges, and gives any maximum of the density on a bond between two like atoms of a non-metal or metalloid to those atoms.", "Electrons between the atoms, as in an electride, count as an atom's unless the density has a maximum there.", "The values leave out spin–orbit coupling."], "caution": "The crystal's structure or ground state is in some doubt; see the notes after the results.", "values": {"mean_charges_e": {"Mg": 1.59, "Ni": -0.31, "Sb": 0.29}, "mean_basin_volumes_Å3": {"Mg": 5.0, "Ni": 12.7, "Sb": 16.4}}, "structure": {"cell": {"a": 4.154, "b": 5.199, "c": 4.51}, "sites": [["Mg", "1a", 0, 0, 0], ["Ni", "1b", 0, 0.5, 0.0301], ["Ni", "1c", 0.5, 0, 0.6349], ["Ni", "2g", 0, 0.2445, 0.4972], ["Ni", "2h", 0.5, 0.2544, 0.1738], ["Sb", "1d", 0.5, 0.5, 0.6771]], "relaxed_in": "r²SCAN", "starting_structure": "a calculated one, made by putting other elements into a structure from the Materials Project or the Crystallography Open Database and relaxing it with the learned potential PET-OMat"}, "ground_state": {"method": "r²SCAN", "program": "our DFT code", "energy_above_hull_meV_per_atom": 96, "magnetic_order": "antiferromagnetic", "kind_of_order_is_decided_in_this_method": false}, "notes_on_the_results": {"notes": ["The remaining notes are on the crystal's structure and ground state.", "The magnetic order is undecided, since the lowest states are too close to rank with confidence. Only some starts reach its moments, and DFT often gives such a metal moments that the real one lacks, so this one's may not be real."]}, "run_times": {"this_property": ["Our DFT code, r²SCAN single point with Bader charges (16 atoms, 448 k-points, spin-polarised): 1.7 min on 16 vCPUs (AMD EPYC)."]}}